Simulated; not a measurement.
{"formula": "In13Sn3", "space_group": "Amm2", "property": "Mössbauer parameters", "of": {"nucleus": "119Sn"}, "method": {"name": "r²SCAN", "program": "dft", "known_error": "In our tests its isomer shifts missed 27 measured ones by 0.12 mm/s on average, and its splittings were typically a quarter off, and too large for tin(II)."}, "notes": ["The parameters are for atoms at rest. Velocities are for the γ ray of 23.87 keV. The splitting has the sign of eQVzz, for the excited level's tabulated quadrupole moment Q of −132 mb (Stone, IAEA, INDC(NDS)-0833, 2021). A site's number counts its element's sites in the structure's order.", "The isomer shift is against CaSnO₃ or SnO₂, from the density at the nucleus by a straight line that is fitted to the measured shifts of 27 sites. How well it ranks similar crystals hasn't been tested.", "Spin–orbit coupling is left out, which can move the gradients at and beside In and Sn. In our tests it moved some heavy elements' by next to nothing, and Bi's in Bi₂Se₃ by over half.", "Where the asymmetry is near 1, the signs and Vzz's axis say little.", "The remaining notes are on the crystal's structure and ground state.", "r²SCAN puts grey tin, the reference for Sn, about 0.1 eV per atom too far below white tin, the metal (against the real difference in Mehl et al., arXiv:2010.07168). So a metal's formation energy can be about 0.1 eV too high for each Sn atom, as our fit to measured intermetallics also finds, with a wide scatter. That changes its energy above the hull only where elemental Sn is a competing phase."], "caution": "The crystal's structure or ground state is in some doubt; see the notes after the results.", "values": {"sites": {"Sn1": {"isomer_shift_mm_per_s": 2.71, "quadrupole_splitting_mm_per_s": 0.31, "Vzz_1e21_V_per_m2": -3.54, "asymmetry": 0.56, "Vzz_axis": "along c"}, "Sn2": {"isomer_shift_mm_per_s": 2.68, "quadrupole_splitting_mm_per_s": -0.32, "Vzz_1e21_V_per_m2": 3.39, "asymmetry": 0.92, "Vzz_axis": "along b"}}, "mean_isomer_shift_mm_per_s": 2.69}, "structure": {"cell": {"a": 8.484, "b": 10.662, "c": 9.464}, "sites": [["In", "2a", 0, 0, 0.0396], ["In", "2a", 0, 0, 0.4994], ["In", "2b", 0.5, 0, 1], ["In", "4c", 0.2695, 0, 0.2711], ["In", "4d", 0, 0.2569, 0.2077], ["In", "4e", 0.5, 0.2591, 0.7072], ["In", "8f", 0.2513, 0.2503, 0.9583], ["Sn", "2b", 0.5, 0, 0.5493], ["Sn", "4c", 0.2306, 0, 0.7752]], "relaxed_in": "r²SCAN", "starting_structure": "a calculated one from the Alexandria database"}, "ground_state": {"method": "r²SCAN", "program": "dft", "energy_above_hull_meV_per_atom": 36, "magnetic_order": "none"}, "notes_on_the_results": {"notes": ["At Sn2, a coarser mesh of k-points changes the quadrupole splitting by 0.02 mm/s.", "By Löwdin's projections, Sn1's valence shell holds 1.56 s and 2.33 p electrons, of which the p orbital along the axis of Vzz holds 0.80 electrons, and the two across it 0.76 each on average; Sn2's valence shell holds 1.53 s and 2.35 p electrons, of which the p orbital along the axis of Vzz holds 0.75 electrons, and the two across it 0.80 each on average. These counts move charge from anions to cations, so they compare only between sites with like neighbours, and to about 0.03 electron. In our tests an imbalance of under 0.2 electron followed the gradient poorly. In a few test crystals an s electron was worth about +3.6 mm/s of shift, and a p electron −0.4.", "The remaining notes are on the crystal's structure and ground state.", "The crystal's relaxation moved far from the starting structure."]}, "run_times": {"this_property": ["r²SCAN single point with electric field gradients, 2 runs (16 atoms): 25 s (240 k-points) and 38 s (500 k-points) on 16 vCPUs (AMD EPYC).", "r²SCAN single point (16 atoms, 200 k-points): 36 s on 16 vCPUs (AMD EPYC).", "Together these used 26 vCPU-minutes."]}}